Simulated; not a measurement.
{"formula": "VPt8Ga2", "space_group": "C2/m", "property": "relaxed structure and formation energy", "method": {"name": "r²SCAN", "program": "our DFT code", "known_error": "On magnetic metals in our tests, it missed measured formation enthalpies by 0.08 eV per atom and volumes by 2% on average. Its competing phases and elements may have used any of our builds. Put on one zero, their energies agreed within 0.13 meV per atom in nine of ten, but about one magnetic run in fifty ended in another state."}, "notes": ["A learned potential took the relaxation's first steps, and DFT finished it. No distortion of lower symmetry was looked for, except any that an order of spins or orbitals brings, so the crystal may be unstable against one.", "The values with spin–orbit coupling rest on a further run, with no atom moved and the spins started along c. All the others leave it out. In our tests on six compounds, our DFT code and VASP differed by 0.01 eV per atom on average in the coupling's effect on the formation energy.", "The hull is built from a list of measured and predicted phases of these elements, in the same method. Most of those were relaxed by a learned potential and then loosely by DFT, which in a few left the potential's cell as it was.", "In our tests the cohesive energies of 22 transition metals missed by 0.4 eV per atom on average, and a compound carries its elements' errors in proportion.", "The states at the Fermi level are averaged over about 0.1 eV.", "A label such as Pt1 counts that element's sites, in the structure's order.", "The formation energy is relative to bcc V, fcc Pt and α-Ga.", "Our list of phases has no other structure of this formula, so none was compared.", "r²SCAN can give a metal moments that are too large, or that the real one lacks, and can choose the wrong order."], "values": {"formation_energy_eV_per_atom": -0.442, "energy_above_hull_meV_per_atom": 90, "cohesive_energy_eV_per_atom": 5.51, "band_gap_eV": 0.0, "states_at_fermi_level_per_eV_per_atom": 0.82, "unenhanced_sommerfeld_coefficient_mJ_per_K2_per_mol_of_atoms": 1.92, "density_g_per_cm3": 17.68, "volume_Å3_per_atom": 14.95, "magnetic_order": "antiferromagnetic", "kind_of_order_is_decided_in_this_method": true, "net_moment_μB_per_formula_unit": 0.0, "formation_energy_with_spin_orbit_eV_per_atom": -0.418, "band_gap_with_spin_orbit_eV": 0.0, "states_at_fermi_level_with_spin_orbit_per_eV_per_atom": 0.77, "dimensions_of_bonding": 3, "is_polar": false, "nearest_neighbours_Å": {"Pt–Ga": 2.54, "V–Pt": 2.65}, "neighbours": {"V": "12 Pt at 2.65 to 2.81 Å [cuboctahedron]", "Pt1": "3 Ga (2 at 2.59 and 1 at 2.83 Å), 1 V at 2.74 Å and 8 Pt at 2.74 to 3.07 Å", "Pt2": "3 Ga (1 at 2.54 and 2 at 2.84 Å), 1 V at 2.65 Å and 8 Pt at 2.74 to 2.89 Å [cuboctahedron]", "Pt3": "3 Ga (1 at 2.68 and 2 at 2.75 Å), 7 Pt at 2.74 to 2.89 Å and 2 V at 2.79 Å [cuboctahedron]", "Pt4": "1 Ga at 2.63 Å, 9 Pt at 2.72 to 2.92 Å and 2 V at 2.81 Å [cuboctahedron]", "Ga": "10 Pt at 2.54 to 2.84 Å and 2 Ga at 3.09 Å [cuboctahedron]"}, "shortest_distances_of_other_pairs_Å": {"V–Ga": 3.83, "V–V": 3.99}, "lowest_mixture_of_other_formulas": [{"formula": "VPt6Ga", "space_group": "P4/mmm", "share_of_atoms": 0.727, "formation_energy_eV_per_atom": -0.516, "structure_is_by_analogy": true}, {"formula": "Pt2Ga", "space_group": "Pnma", "share_of_atoms": 0.273, "formation_energy_eV_per_atom": -0.576, "structure_is_by_analogy": true}], "energy_above_that_mixture_meV_per_atom": 90}, "structure": {"cell": {"a": 13.951, "b": 3.99, "c": 6.265, "beta": 109.43}, "sites": [["V", "2a", 0, 0, 0], ["Pt", "4i", 0.102, 0, 0.4567], ["Pt", "4i", 0.1782, 0, 0.9331], ["Pt", "4i", 0.3585, 0, 0.8032], ["Pt", "4i", 0.4569, 0, 0.2704], ["Ga", "4i", 0.2835, 0, 0.3503]], "relaxed_in": "r²SCAN", "before_relaxation": {"source": "a calculated one from the Alexandria database", "space_group": "C2/m", "cell": {"a": 14.022, "b": 4.015, "c": 6.334, "beta": 109.28}, "sites": [["V", "2a", 0, 0, 0], ["Pt", "4i", 0.1038, 0, 0.4522], ["Pt", "4i", 0.178, 0, 0.9295], ["Pt", "4i", 0.3607, 0, 0.8115], ["Pt", "4i", 0.458, 0, 0.2718], ["Ga", "4i", 0.2831, 0, 0.3502]]}}, "run_times": {"relaxation_and_ground_state": ["The learned potential PET-OMat, first guess at the structure, which DFT may not use (11 atoms): 9 s on 4 vCPUs (Intel Xeon).", "Our DFT code, r²SCAN single point, 2 runs (11 atoms): 17 s (200 k-points, light settings) and 31 s (72 k-points, spin-polarised) on 4 vCPUs (Intel Xeon).", "Our DFT code, r²SCAN single point, 12 runs (spin-polarised): from 11 s (11 atoms, 240 k-points, light settings) to 94 s (22 atoms, 7×7×7 k-mesh) on 16 vCPUs, summing to 5.5 min.", "Our DFT code, r²SCAN relaxation, 2 runs (spin-polarised): 37 s (11 atoms, 243 k-points, 7 steps) and 68 s (22 atoms, 5×5×5 k-mesh, 5 steps) on 16 vCPUs (Intel Xeon).", "Our DFT code, r²SCAN single point with band energies, 2 runs (22 atoms, 7×7×7 k-mesh, spin-polarised): 2.6 min (bands at 210 k-points) and 3.1 min (bands at 211 k-points) on 16 vCPUs (Intel Xeon).", "Our DFT code, r²SCAN single point with density of states (22 atoms, 4×4×4 k-mesh, 8×8×8 k-mesh for the density of states, spin-polarised): 2.2 min on 16 vCPUs (Intel Xeon).", "Our DFT code, r²SCAN+SOC single point with density of states (22 atoms, 4×4×4 k-mesh, 8×8×8 k-mesh for the density of states): 9.4 min on 16 vCPUs (Intel Xeon).", "Together these used 6.6 vCPU-hours."]}}